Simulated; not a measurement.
{"formula": "Rh6Zn5Sn", "space_group": "Cmmm", "property": "electric field gradients and quadrupole couplings", "method": {"name": "r²SCAN", "program": "dft", "known_error": "In our tests on 74 crystals, 83 quadrupole couplings of various elements lay typically 10% from the measured ones, and within 25% four times in five, though small ones can be far off."}, "notes": ["The gradients are for atoms at rest. Vzz is the tensor's principal value of largest size. A coupling is the size of eQVzz/h, for the isotope's tabulated quadrupole moment Q (Stone, IAEA, INDC(NDS)-0833, 2021). A site's number counts its element's sites in the structure's order.", "Spin–orbit coupling is left out, which can move the gradients at and beside Sn. In our tests it moved some heavy elements' by next to nothing, and Bi's in Bi₂Se₃ by over half."], "caution": "Some of these results are doubtful; see the notes after them.", "values": {"sites": {"Rh1": {"Vzz_1e21_V_per_m2": -1.77, "asymmetry": 0.46}, "Rh2": {"Vzz_1e21_V_per_m2": 1.53, "asymmetry": 0.01}, "Zn1": {"Vzz_1e21_V_per_m2": 1.08, "asymmetry": 0.11, "Vzz_axis": "along c", "isotope": "67Zn", "quadrupole_coupling_size_MHz": 3.18, "highest_NQR_line_MHz": 0.952}, "Zn2": {"Vzz_1e21_V_per_m2": 0.03}, "Zn3": {"Vzz_1e21_V_per_m2": -0.53, "asymmetry": 0.13, "Vzz_axis": "along c", "isotope": "67Zn", "quadrupole_coupling_size_MHz": 1.55, "highest_NQR_line_MHz": 0.464}, "Sn": {"Vzz_1e21_V_per_m2": -0.62, "asymmetry": 0.59}}}, "structure": {"cell": {"a": 4.28, "b": 12.827, "c": 6.044}, "sites": [["Rh", "4k", 0, 0, 0.245], ["Rh", "8n", 0, 0.3318, 0.2456], ["Zn", "2b", 0.5, 0, 0], ["Zn", "4i", 0, 0.1659, 0], ["Zn", "4j", 0, 0.1708, 0.5], ["Sn", "2c", 0.5, 0, 0.5]], "relaxed_in": "r²SCAN", "starting_structure": "a calculated one from the Alexandria database"}, "ground_state": {"method": "r²SCAN", "program": "dft", "energy_above_hull_meV_per_atom": 0, "magnetic_order": "none"}, "notes_on_the_results": {"notes": ["At Zn2, a coarser mesh of k-points changes the gradient by 125%.", "At Zn3, a coarser mesh of k-points changes the gradient by 13%.", "At Rh1, Rh2 and Sn, a coarser mesh of k-points may change the gradient by up to a quarter, or by 0.04 × 10²¹ V/m² where it is small.", "At Zn2 the asymmetry comes out as 0.62, with Vzz along b, and 67Zn's coupling and highest NQR line as 0.09 and 0.025 MHz. Only Vzz is given as a value, and it shows only that the gradient is near zero, since in a metal so small a one may be mostly the k-mesh's noise."]}, "run_times": {"this_property": ["r²SCAN single point with electric field gradients (12 atoms, 1,050 k-points): 22 s on 16 vCPUs (AMD EPYC).", "r²SCAN single point with electric field gradients (12 atoms, 540 k-points): 31 s on 4 vCPUs (AMD EPYC).", "Together these used 7.9 vCPU-minutes."]}}